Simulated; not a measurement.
{"property": "core-level binding energies and their shifts (XPS)", "molecule": "TaBr5", "molecule_name": "tantalum pentabromide", "structure_from": "One conformer of a single free molecule, which r²SCAN+rVV10 in our DFT code relaxed from the learned potential OrbMol's. Some such vapours are largely dimers, and some of these compounds may never have been made.", "series": ["Core levels of compounds of Ta, as free molecules, changing the ligands"], "definition": "A binding energy is the energy that takes one electron out of that atom's core shell, with the other electrons relaxed and the nuclei held, as in the main line of an X-ray photoelectron spectrum (XPS). It counts from the vacuum level. A shift is this line less the other, so that a positive one is a higher binding energy. Its initial-state part is the change in the depth of the shell's Kohn–Sham level without a hole, and its final-state part is the rest, which is negative where the hole is better screened. Satellites, multiplets and vibrations are left out.", "method": "Plane-wave PAW DFT in VASP 6.6.1, in r²SCAN, HSE06, RPBE and PBEsol, all on that one structure, with a cutoff of 450 eV, real-space projectors, Gaussian smearing of 0.05 eV and a cube 15 Å wide, with the Coulomb kernel cut off. The PAW files are Ta_pv and Br_GW. Each energy is the difference of two self-consistent total energies, with and without the hole (ΔSCF). The hole is spherical and has no spin, and the rest of the core is frozen. The runs have no spin. The electron leaves the molecule. With a hole the bands' fillings are held, with few or no empty bands, so VASP's warnings of too few bands and of their order are expected. The energy is minimised until a step gains under 3 meV, or for at most 40 steps (twice, if those still gain over 30), in PBEsol from the ground state's orbitals, and then in each other functional from the last one's. That aims at the state which grows out of the ground state, though where the hole pulls an empty level down, electrons can drift into it. Charges are Bader's, from critic2, and count the hole's own. They're only a rough guide to a shift, since a hole makes its atom's basin swell, and the border between two atoms of one element moves easily.", "scale": "The calculation gives only differences, so each functional is made to match one measured line of each element, which no shift depends on: Ta 4f7/2 at 21.6 eV from the Fermi level in tantalum (as given by the X-Ray Data Booklet), with HSE06 made to match r²SCAN on TaCl5 gas instead; Br 3d5/2 at 77.36 eV in HBr gas (as given by Beach, 1985). ", "known_errors": "Our lab check was on free molecules. r²SCAN missed 90 measured shifts between two gases or two atoms of one by 0.14 eV on average, or 7% of their mean size (HSE06 by 0.16 eV, RPBE by 0.21 eV and PBEsol by 0.17 eV), and by 0.8 at most, and had the right sign in 86 of the 86 of 0.2 eV or more. That met our own marks. It didn't cover all of this molecule's elements. A transition metal's own line in a compound is less sure: r²SCAN missed 6 measured shifts of Ti, Cr, Fe and Co between gases by 0.45 eV on average, or 18% (HSE06 by 0.30 eV). The scale of Ta is set in a metallic crystal, and carries over to other materials less well. On such scales r²SCAN's binding energies of gases were off from measurements by -0.1 to +0.1 eV for Sn, -1.2 to -0.3 eV for Ti, -1.1 to -0.3 eV for Cr, +0.3 to +0.4 eV for Fe and +0.2 to +0.9 eV for Co (at most 0.3%), and no other element was tested. A distance between such a line and another element's has that error too, and shifts between like compounds should be surer. On the molecules by which we chose the PAW files, r²SCAN's shifts differed on average from those of all-electron PySCF, whose whole core relaxes, by 0.19 eV for Ta (6%; 3 molecules; 0.07 eV in the final-state part alone) and 0.08 eV for Br (3%; 4 molecules; 0.01 eV in the final-state part alone). A line also depends on its structure: bonds 0.02 Å shorter moved one molecule's Hf 4f by 0.22 eV.", "second_code": "PySCF repeated the shifts on the same structures, also with a spherical hole that has no spin, but always in the line's own shell, and with the whole core relaxed. Its r²SCAN has all electrons, scalar relativity (X2C), and Dyall's triple-zeta basis, with its core functions on the hole's atom. That missed 84 of our check's measured shifts by 0.14 eV on average, or 7%, where VASP's r²SCAN missed them by 0.13.", "lines": [{"line": "Ta 4f7/2", "atom": "Ta1", "which_is": "Ta bonded to 5 Br", "atoms_like_it_with_itself": 1, "bond_lengths_ang": {"Br": [2.42, 2.42, 2.42, 2.48, 2.48]}, "binding_energy_eV": {"r²SCAN": 33.16, "HSE06": 33.14, "RPBE": 32.58, "PBEsol": 32.6}, "shifts": [{"from": "free TaCl5's Ta bonded to 5 Cl", "eV": {"r²SCAN": -0.69, "HSE06": -0.71, "RPBE": -0.72, "PBEsol": -0.65}, "initial-state_part_in_r²SCAN_eV": -0.26, "final-state_part_in_r²SCAN_eV": -0.43}], "that_shift_in_PySCF": {"eV": {"r²SCAN": -0.65}}, "in_r²SCAN": {"bader_charge_without_and_with_the_hole_e": [2.2, 1.8]}}, {"line": "Br 3d5/2", "atom": "Br2", "which_is": "Br bonded to Ta", "atoms_like_it_with_itself": 2, "bond_lengths_ang": {"Ta": [2.48]}, "binding_energy_eV": {"r²SCAN": 75.55, "HSE06": 75.59, "RPBE": 75.48, "PBEsol": 75.58}, "shifts": [{"from": "free HBr's Br bonded to H", "eV": {"r²SCAN": -1.81, "HSE06": -1.77, "RPBE": -1.88, "PBEsol": -1.78}, "initial-state_part_in_r²SCAN_eV": -0.13, "final-state_part_in_r²SCAN_eV": -1.68}], "that_shift_in_PySCF": {"eV": {"r²SCAN": -1.74}}, "in_r²SCAN": {"bader_charge_without_and_with_the_hole_e": [-0.47, 0.13]}}, {"line": "Br 3d5/2", "atom": "Br3", "which_is": "Br bonded to Ta", "atoms_like_it_with_itself": 3, "bond_lengths_ang": {"Ta": [2.42]}, "binding_energy_eV": {"r²SCAN": 76.17, "HSE06": 76.21, "RPBE": 76.07, "PBEsol": 76.15}, "shifts": [{"from": "free HBr's Br bonded to H", "eV": {"r²SCAN": -1.19, "HSE06": -1.15, "RPBE": -1.29, "PBEsol": -1.21}, "initial-state_part_in_r²SCAN_eV": 0.41, "final-state_part_in_r²SCAN_eV": -1.6}], "that_shift_in_PySCF": {"eV": {"r²SCAN": -1.13}}, "in_r²SCAN": {"bader_charge_without_and_with_the_hole_e": [-0.42, 0.16]}}], "agreement_of_the_functionals": {"shifts_whose_sign_they_agree_on": 3, "shifts_whose_sign_they_disagree_on": 0, "their_mean_span": "0.11 eV, or 9% of the shifts' mean size"}, "structure": {"about": "In Å. The atoms with lines are numbered.", "atoms": ["Ta1 0.00 0.00 0.00", "Br2 -0.01 -2.17 -1.19", "Br3 2.37 -0.24 0.42", "Br -0.76 1.10 -2.01", "Br 0.01 2.17 1.19", "Br -1.61 -0.87 1.59"]}, "run_times": ["a molecule's ground state and core hole in PySCF, in r²SCAN, 3 runs (6 atoms): 207 to 352 s each on 16 vCPUs (AMD EPYC)."]}